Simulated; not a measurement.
{"formula": "LiCuF5", "space_group": "C2/c", "property": "band gap", "method": {"name": "HSE06, without phonons or spin–orbit coupling", "program": "dft", "known_error": "In our tests on 44 magnetic insulators of 3d metals, HSE06 missed the measured gap, mostly an edge of absorption, by 0.7 eV on average, and was usually too wide."}, "notes": ["HSE06's band edges were sought on its k-mesh, at points where the ground state's bands lie at or near their edges, and where its own levels pointed to a narrower gap. So a place that symmetry doesn't fix is usually taken from those bands, and is only rough.", "Coordinates of k are in the reciprocal axes of the conventional cell.", "The remaining notes are on the crystal's structure and ground state.", "r²SCAN can choose the wrong magnetic order, or give one to a crystal that really has none."], "structure": {"cell": {"a": 7.254, "b": 7.341, "c": 7.231, "beta": 117.02}, "sites": [["Li", "4e", 0, 0.1084, 0.25], ["Cu", "4c", 0.25, 0.25, 0], ["F", "4e", 0, 0.7144, 0.25], ["F", "8f", 0.1157, 0.2886, 0.1471], ["F", "8f", 0.1923, 0.0154, 0.99]], "relaxed_in": "r²SCAN", "starting_structure": "a calculated one from the Alexandria database"}, "values": {"band_gap_eV": 2.27, "gap_type": "indirect", "valence_top_at": "zone-boundary point k = (1, 0, −0.5)", "conduction_bottom_at": "zone-boundary point k = (0, 1, 0)", "least_direct_gap_eV": 2.32, "least_direct_gap_at": "near k = (0.76, 0.16, −0.27)", "sizes_of_the_largest_moments_within_atomic_spheres_μB": {"Cu": 0.58}}, "ground_state": {"method": "r²SCAN", "program": "dft", "energy_above_hull_meV_per_atom": 68, "band_gap_eV": 0.81, "magnetic_order": "antiferromagnetic"}, "run_times": {"this_property": ["HSE06 single point with band energies (14 atoms, 45 k-points, bands at 8 k-points, spin-polarised): 54 s on 16 vCPUs (Intel Xeon)."]}}